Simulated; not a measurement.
{"formula": "(NH4)2PdBr6", "space_group": "Fm-3m", "property": "band gap", "method": {"name": "HSE06, without phonons or spin–orbit coupling, but for the values that name the coupling", "program": "dft", "known_error": ""}, "structure": {"cell": {"a": 10.231}, "sites": [["N", "8c", 0.25, 0.25, 0.25], ["H", "32f", 0.3079, 0.3079, 0.3079], ["Pd", "4a", 0, 0, 0], ["Br", "24e", 0.2426, 0, 0]], "relaxed_in": "r²SCAN+rVV10", "starting_structure": "a calculated one, made by putting other elements into a structure from the Materials Project or the Crystallography Open Database and relaxing it with the learned potential PET-OMat"}, "values": {"band_gap_eV": 1.18, "gap_type": "indirect, but nearly direct", "valence_top_at": "Γ", "conduction_bottom_at": "X", "least_direct_gap_eV": 1.2, "least_direct_gap_at": "X", "band_gap_with_spin_orbit_eV": 1.11}, "ground_state": {"method": "r²SCAN+rVV10", "program": "dft", "energy_above_hull_meV_per_atom": 8, "band_gap_eV": 0.47, "magnetic_order": "none"}, "notes_on_the_results": {"notes": ["The gap with spin–orbit coupling is HSE06's, less the 0.07 eV that the coupling takes from the gap in r²SCAN on this structure.", "The remaining notes are on the crystal's structure and ground state.", "The crystal lies 8 meV per atom above another structure of this formula, one built by analogy with a form of N₂H₈PdCl₆, in space group P2_1/c."]}, "run_times": {"this_property": ["HSE06 single point (17 atoms, 4×4×4 k-mesh): 16 s on 16 vCPUs (AMD EPYC).", "r²SCAN single point, 2 runs (17 atoms): 8 s (4×4×4 k-mesh) and 9 s (5×5×5 k-mesh) on 4 vCPUs (Intel Xeon).", "r²SCAN single point with band energies, 2 runs (17 atoms, 5×5×5 k-mesh): 9 s (bands at 6 k-points) and 14 s (bands at 33 k-points) on 4 vCPUs (Intel Xeon).", "r²SCAN+SOC single point with band energies (17 atoms, 4×4×4 k-mesh, with a search for the band edges over many further k-points): 8 s on 16 vCPUs (Intel Xeon).", "Together these used 9.1 vCPU-minutes.", "Of these, the runs added for a study of the band edges with spin–orbit coupling (methods run: r²SCAN, r²SCAN+SOC) used 4.8 vCPU-minutes.", "A calculation may also rest on runs that weren't added for it."]}}